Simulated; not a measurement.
{"material": "amorphous SiO₂/largely crystalline HfO₂ with an oxide layer of 75% La and 25% Nb", "family": "dipole layers between amorphous silica and largely crystalline hafnia", "design": {"dopant": "Nb", "codopant": "La", "share": 75}, "added_cations_1e14_per_cm2": {"La": 5.44, "Nb": 1.81}, "method": "Learned potentials made this structure. NEP89 quenched the two films, and PET-MAD relaxed them, and then, with every mass set to 25 u, melted the middle of the stack at 5000 K, held it at 3200 K for 4.5 ps, cooled it to 1400 K in 9 ps and then to 100 K, and relaxed it. r²SCAN at 500 eV (PAW, Γ point, dipole correction) then relaxed it for up to 12 steps, towards 0.12 eV/Å. Atoms tagged 0 stayed where the potentials put them, and those tagged 2 moved as one body. The undoped stacks' and crystalline oxides' values were calculated beforehand in the DFT code, with the same PAW files. A threshold shift is the vacuum step of a blank, which is the same stack with a layer of HfO₂, less this stack's.", "check_against_measurements": "This method missed its check: for six elements, differences between mean shifts were 0.32 V off, where 0.25 was allowed and predicting no change gives 0.44. That supports a large change's direction, and not its size. The other quantities are unchecked. No measured shift was compared for Nb.", "limits": "There is no silicon channel, gate metal or fixed charge, and the layer was put at the interface by hand. The potentials have no explicit long-range electrostatics. PET-MAD's energies favour large dipoles more than r²SCAN's do, so it probably exaggerates differences between layers. The slab's free faces can set its gap. The melt's height is fixed by an assumed volume for each oxide, which the added thickness mostly repeats.", "note": "This is one small glass. Its step scatters from glass to glass by 0.6 to 1.2 V, depending on the layer, so only the mean of many is a prediction. A state's shares are as the DFT code divides it among the atoms, and another division would give other shares.", "zero_of_the_shifts": "The blank only adds HfO₂ to HfO₂, which should shift nothing, yet its vacuum step lies 0.26 ± 0.05 V from that of the stack with no layer, for an unknown cause. So the zero of these shifts is unsure by about that much, and those from the blank were mostly more negative than the measured ones.", "threshold_shift_of_all_cells_V": {"mean": -0.548, "standard_error": 0.065, "cells": 128, "mean_from_the_stack_with_no_layer": -0.283}, "r2SCAN": {"vacuum_step_hafnia_less_silica_eV": -0.837, "slab_gap_eV": 4.018, "highest_filled_state_shares": {"Si": 0.0, "O": 0.95, "Hf": 0.04, "Nb": 0.0, "La": 0.0}, "lowest_empty_state_shares": {"Si": 0.0, "O": 0.34, "Hf": 0.03, "Nb": 0.55, "La": 0.08}, "threshold_shift_V": -0.581, "largest_force_left_eV_per_angstrom": 0.117, "dopants": {"La": {"effective_coordination_number": 5.53, "oxygen_bond_angstrom": 2.417, "share_of_its_oxygens_on_Si": 0.59, "share_of_its_oxygens_on_Hf": 0.37}, "Nb": {"effective_coordination_number": 4.59, "oxygen_bond_angstrom": 1.901, "share_of_its_oxygens_on_Si": 0.11, "share_of_its_oxygens_on_Hf": 0.44}}, "Si_O_Si_bridges": 41, "oxygens_on_one_Si": 14, "O_O_bonds": 0}, "structure_from_the_learned_potentials": {"cell_angstrom": [10.5, 10.5, 29.0], "elements": "Si O O Si Si Si Si O O Si Si O Si O O O O O O Si O O Si O O O O Si O Si O Si O O O O O O Si O O O Si O Si O Si Si O Si O Si Si O O Si O O O O O O O Si O Si O O O O O O O O O Hf Hf Hf O O O Hf O Hf O Hf O Hf Hf Hf O O O Hf O O Hf Hf O O Hf Hf O O O Hf O O Hf O O Hf O O O O O Hf Hf O O Hf O O Hf O O Hf Hf O O O O O O O O O O O Hf O O O O Nb O O O Nb La O O O La O O O O O La La O La La O", "tags": "0001100000110101011101100110010111110111010011111000110111100100101010101212122222122221221121121121212111221112112121221122122221112112112111221111111111111111111111", "positions_angstrom": [[0.76, 0.581, 5.714], [4.452, 4.374, 7.88], [8.65, 3.185, 6.603], [4.978, 5.331, 15.287], [9.872, 3.638, 10.302], [4.683, 7.5, 6.413], [5.706, 1.906, 5.806], [0.191, 9.733, 6.42], [2.17, 0.05, 5.061], [8.631, 1.666, 6.014], [8.006, 7.434, 10.476], [4.314, 7.799, 10.298], [9.533, 9.768, 7.563], [8.06, 9.345, 17.895], [4.379, 6.017, 5.8], [6.171, 0.114, 14.832], [1.183, 1.844, 6.639], [0.706, 9.841, 11.184], [0.014, 2.092, 10.206], [10.165, 0.467, 10.411], [5.341, 3.475, 5.542], [5.425, 9.933, 9.106], [7.227, 3.078, 12.043], [3.704, 10.429, 7.316], [3.813, 7.754, 7.769], [3.451, 1.771, 12.146], [7.638, 6.857, 11.9], [9.352, 4.511, 7.206], [2.787, 3.875, 5.903], [2.037, 6.089, 15.291], [4.206, 8.718, 5.423], [2.662, 1.133, 13.418], [1.768, 8.174, 9.478], [7.53, 1.781, 12.977], [3.009, 10.062, 13.691], [8.813, 0.325, 11.198], [7.197, 1.58, 5.263], [7.103, 8.81, 10.445], [3.249, 4.321, 9.003], [8.414, 3.499, 11.009], [8.646, 0.603, 7.256], [5.865, 2.635, 11.217], [1.56, 3.396, 6.85], [2.054, 3.38, 8.396], [3.153, 7.393, 9.174], [6.243, 5.461, 16.289], [0.643, 5.747, 12.5], [4.3, 2.392, 10.912], [1.226, 7.203, 11.798], [7.62, 7.162, 7.562], [9.89, 1.242, 5.02], [4.726, 0.668, 8.346], [5.479, 9.018, 10.426], [3.676, 3.824, 10.471], [8.622, 8.436, 7.559], [0.63, 8.288, 10.652], [7.407, 6.729, 9.121], [4.072, 1.487, 9.576], [7.006, 4.207, 13.173], [9.582, 4.357, 8.803], [0.354, 4.46, 6.571], [9.878, 5.99, 13.389], [4.675, 0.869, 5.086], [4.265, 4.461, 6.255], [10.202, 10.155, 8.977], [3.661, 10.243, 5.691], [2.765, 5.842, 9.261], [8.454, 5.859, 6.978], [0.352, 4.634, 11.273], [5.608, 1.663, 7.423], [9.62, 7.759, 10.33], [6.298, 7.531, 6.675], [2.294, 4.95, 20.02], [6.549, 1.583, 23.977], [7.586, 5.048, 20.116], [5.111, 1.582, 22.452], [3.526, 6.658, 19.883], [10.366, 5.077, 22.447], [6.223, 10.331, 22.165], [8.994, 5.076, 23.916], [3.697, 6.837, 21.972], [10.361, 1.581, 22.448], [10.293, 0.006, 18.38], [5.109, 8.583, 22.457], [3.695, 10.335, 21.969], [7.696, 10.33, 23.549], [8.956, 3.322, 21.964], [8.762, 6.825, 19.877], [7.699, 6.83, 23.55], [7.7, 3.327, 23.547], [1.895, 5.585, 13.653], [10.16, 3.393, 18.379], [3.738, 8.587, 23.929], [0.801, 1.719, 18.572], [4.874, 1.74, 20.239], [8.949, 6.832, 21.965], [3.744, 10.449, 19.778], [8.832, 10.202, 19.803], [1.297, 8.582, 23.976], [7.651, 1.452, 19.789], [2.446, 6.832, 23.554], [8.715, 3.325, 19.828], [6.232, 3.33, 22.156], [2.695, 9.841, 18.18], [2.401, 7.678, 15.193], [3.493, 3.358, 19.802], [0.983, 3.329, 22.156], [6.555, 5.078, 23.977], [0.839, 5.184, 18.505], [7.483, 8.601, 20.238], [3.404, 5.297, 15.898], [2.448, 3.329, 23.551], [9.945, 6.634, 18.259], [2.208, 3.395, 17.963], [0.976, 6.831, 22.163], [2.384, 1.572, 19.829], [0.974, 10.333, 22.163], [6.24, 5.164, 18.528], [2.444, 10.333, 23.553], [8.99, 8.582, 23.92], [0.989, 1.453, 16.469], [3.499, 3.032, 16.381], [3.739, 1.582, 23.926], [3.704, 3.328, 21.968], [6.16, 8.391, 18.702], [6.224, 6.832, 22.166], [1.303, 5.079, 23.977], [10.36, 8.582, 22.449], [5.115, 5.079, 22.453], [7.267, 1.086, 16.935], [4.849, 6.776, 18.41], [10.092, 8.546, 20.258], [8.946, 10.332, 21.963], [4.868, 5.028, 20.292], [4.521, 8.533, 20.276], [6.55, 8.581, 23.98], [4.774, 3.598, 18.163], [7.384, 6.805, 18.352], [1.297, 1.585, 23.978], [10.124, 1.636, 20.322], [6.138, 1.795, 18.437], [8.033, 8.53, 14.783], [3.743, 5.08, 23.922], [8.989, 1.576, 23.922], [5.446, 10.324, 18.712], [10.414, 1.617, 14.958], [7.355, 3.459, 18.185], [10.126, 5.104, 20.299], [9.458, 3.131, 15.027], [7.385, 9.723, 16.097], [3.949, 10.005, 16.029], [4.513, 1.482, 16.998], [4.958, 3.697, 15.055], [5.178, 9.485, 11.935], [0.649, 8.489, 17.655], [0.949, 5.661, 16.373], [9.071, 0.369, 15.04], [5.027, 6.428, 14.103], [5.834, 8.729, 16.626], [2.003, 7.008, 18.679], [3.513, 7.904, 12.967], [7.504, 9.981, 12.773], [1.037, 1.4, 13.38], [7.803, 6.214, 14.086], [7.066, 2.536, 15.119], [3.093, 1.848, 14.813]]}, "structure_after_r2SCAN": {"cell_angstrom": [10.5, 10.5, 29.0], "elements": "Si O O Si Si Si Si O O Si Si O Si O O O O O O Si O O Si O O O O Si O Si O Si O O O O O O Si O O O Si O Si O Si Si O Si O Si Si O O Si O O O O O O O Si O Si O O O O O O O O O Hf Hf Hf O O O Hf O Hf O Hf O Hf Hf Hf O O O Hf O O Hf Hf O O Hf Hf O O O Hf O O Hf O O Hf O O O O O Hf Hf O O Hf O O Hf O O Hf Hf O O O O O O O O O O O Hf O O O O Nb O O O Nb La O O O La O O O O O La La O La La O", "tags": "0001100000110101011101100110010111110111010011111000110111100100101010101212122222122221221121121121212111221112112121221122122221112112112111221111111111111111111111", "positions_angstrom": [[0.76, 0.581, 5.714], [4.452, 4.374, 7.88], [8.65, 3.185, 6.603], [4.825, 5.241, 15.007], [9.835, 3.617, 10.274], [4.683, 7.5, 6.413], [5.706, 1.906, 5.806], [0.191, 9.733, 6.42], [2.17, 0.05, 5.061], [8.631, 1.666, 6.014], [7.967, 7.419, 10.43], [4.258, 7.775, 10.252], [9.533, 9.768, 7.563], [7.81, 9.29, 17.65], [4.379, 6.017, 5.8], [5.958, 0.112, 14.615], [1.183, 1.844, 6.639], [0.659, 9.823, 11.149], [-0.006, 2.089, 10.175], [10.15, 0.47, 10.378], [5.341, 3.475, 5.542], [5.408, 9.928, 9.085], [7.173, 3.083, 11.96], [3.704, 10.429, 7.316], [3.813, 7.754, 7.769], [3.346, 1.745, 12.028], [7.612, 6.861, 11.854], [9.352, 4.511, 7.206], [2.787, 3.875, 5.903], [1.936, 6.077, 15.111], [4.206, 8.718, 5.423], [2.46, 1.086, 13.215], [1.717, 8.193, 9.386], [7.538, 1.823, 12.908], [2.788, 10.015, 13.475], [8.758, 0.317, 11.076], [7.197, 1.58, 5.263], [7.047, 8.776, 10.378], [3.239, 4.331, 8.991], [8.352, 3.487, 10.92], [8.646, 0.603, 7.256], [5.818, 2.578, 11.164], [1.56, 3.396, 6.85], [2.054, 3.38, 8.396], [3.094, 7.387, 9.131], [6.109, 5.299, 15.998], [0.582, 5.762, 12.4], [4.249, 2.392, 10.862], [1.179, 7.186, 11.664], [7.62, 7.162, 7.562], [9.89, 1.242, 5.02], [4.726, 0.668, 8.346], [5.428, 8.982, 10.377], [3.678, 3.857, 10.458], [8.622, 8.436, 7.559], [0.575, 8.296, 10.56], [7.365, 6.69, 9.094], [4.025, 1.502, 9.522], [6.909, 4.234, 13.052], [9.582, 4.357, 8.803], [0.354, 4.46, 6.571], [9.859, 6.097, 13.314], [4.675, 0.869, 5.086], [4.265, 4.461, 6.255], [10.236, 10.153, 8.948], [3.661, 10.243, 5.691], [2.703, 5.839, 9.216], [8.454, 5.859, 6.978], [0.291, 4.609, 11.241], [5.608, 1.663, 7.423], [9.57, 7.758, 10.242], [6.298, 7.531, 6.675], [2.025, 4.888, 19.722], [6.255, 1.523, 23.658], [7.321, 4.993, 19.802], [4.817, 1.522, 22.132], [3.263, 6.594, 19.571], [10.072, 5.017, 22.128], [5.929, 10.27, 21.845], [8.7, 5.016, 23.596], [3.403, 6.777, 21.653], [10.067, 1.521, 22.129], [10.03, -0.048, 18.075], [4.814, 8.523, 22.138], [3.401, 10.275, 21.65], [7.402, 10.27, 23.23], [8.661, 3.261, 21.645], [8.502, 6.778, 19.549], [7.405, 6.769, 23.23], [7.406, 3.266, 23.228], [1.856, 5.557, 13.49], [9.89, 3.336, 18.059], [3.444, 8.527, 23.61], [0.53, 1.664, 18.263], [4.594, 1.684, 19.94], [8.655, 6.771, 21.646], [3.465, 10.388, 19.471], [8.567, 10.146, 19.498], [1.003, 8.522, 23.657], [7.38, 1.395, 19.526], [2.152, 6.771, 23.235], [8.456, 3.27, 19.513], [5.938, 3.27, 21.837], [2.42, 9.774, 17.883], [2.257, 7.671, 15.046], [3.214, 3.303, 19.498], [0.689, 3.269, 21.837], [6.261, 5.018, 23.658], [0.584, 5.13, 18.209], [7.209, 8.534, 19.948], [3.297, 5.291, 15.712], [2.154, 3.269, 23.231], [9.678, 6.573, 17.914], [1.94, 3.343, 17.666], [0.681, 6.771, 21.844], [2.115, 1.512, 19.512], [0.679, 10.272, 21.844], [5.989, 5.105, 18.24], [2.15, 10.272, 23.234], [8.696, 8.521, 23.6], [0.735, 1.358, 16.179], [3.282, 3.013, 16.128], [3.445, 1.522, 23.606], [3.41, 3.268, 21.649], [5.886, 8.326, 18.425], [5.93, 6.772, 21.847], [1.008, 5.019, 23.657], [10.066, 8.522, 22.13], [4.821, 5.019, 22.133], [7.022, 1.022, 16.734], [4.588, 6.707, 18.099], [9.822, 8.492, 19.939], [8.652, 10.272, 21.643], [4.595, 4.969, 19.988], [4.241, 8.468, 19.963], [6.256, 8.52, 23.66], [4.52, 3.569, 17.877], [7.115, 6.756, 18.042], [1.003, 1.525, 23.659], [9.855, 1.589, 20.003], [5.863, 1.737, 18.202], [7.878, 8.53, 14.58], [3.449, 5.02, 23.602], [8.695, 1.516, 23.603], [5.171, 10.258, 18.422], [10.198, 1.611, 14.668], [7.093, 3.384, 17.882], [9.851, 5.052, 19.978], [9.317, 3.167, 14.832], [7.137, 9.707, 15.875], [3.704, 9.978, 15.795], [4.228, 1.447, 16.799], [4.726, 3.619, 14.749], [5.106, 9.464, 11.866], [0.402, 8.442, 17.331], [0.804, 5.604, 16.117], [8.832, 0.385, 14.836], [4.9, 6.378, 13.873], [5.599, 8.663, 16.349], [1.722, 6.96, 18.413], [3.431, 7.865, 12.804], [7.4, 10.019, 12.648], [0.845, 1.387, 13.097], [7.76, 6.188, 14.028], [6.926, 2.581, 15.018], [2.844, 1.777, 14.628]]}, "run_times": ["melt and quench of 2 cells with the learned potential PET-MAD, 64 runs (166 atoms): 2,450 to 6,468 s each on 4 vCPUs (AMD EPYC, Intel Xeon).", "r²SCAN relaxation, 128 runs (166 atoms): 124 to 1,191 s each on 16 vCPUs (AMD EPYC, Intel Xeon).", "HSE06 single point, 4 runs (166 atoms): 526 to 824 s each on 16 vCPUs (AMD EPYC, Intel Xeon)."]}